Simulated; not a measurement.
{"formula": "ZrAl8C7", "space_group": "R-3m", "property": "thermal expansion", "method": {"name": "the quasi-harmonic approximation to first order (Grüneisen's relation), by finite displacements in r²SCAN", "program": "The DFT code for the forces and stresses, with our own scripts for the phonons and their sums", "known_error": "In our test of r²SCAN on 24 metals, mostly elements, the mean coefficient near 300 K was typically 10% from the measured one, and nine in ten were within 27%, while along an axis r²SCAN and PBEsol differed by up to 7 × 10⁻⁶/K in seven metals, and by 17 in a layered one."}, "notes": ["The phonons are frozen waves at 3 special wavevectors, in supercells of up to 32 atoms, with the crystal pulled and pushed by up to 0.8%.", "The modes and the stiffness are kept as at 0 K, so above 300 K a real crystal's coefficient usually rises further than these do.", "The full quasi-harmonic approximation, which lets the crystal soften as it swells and here, as a simplification, takes each frequency as a straight line in the strain, is no surer than the first order.", "The listed modes are at the volume of 0 K, and their Grüneisen parameters are for pressure from all sides. A single mode's is less sure than a group's, above all at a low frequency.", "In a metal the axes are much less sure than their mean.", "Left out are defects, melting and other changes of phase, and any anharmonicity beyond the modes' shift with strain.", "A mean coefficient is over the directions, and at one temperature unless a range is named. The bulk moduli are Reuss's bound. Those at 0 and 300 K are the static lattice's at those temperatures' volumes, so they have only the softening that comes from swelling. The modes are grouped by frequency, and their Grüneisen parameters are weighted by heat capacity. Those, the thermal pressures and any compliances are at the volume of 0 K with zero-point motion, and the mean coefficient is the thermal pressure over three times the modulus there.", "Wavevectors q are in the reciprocal axes of the conventional cell."], "caution": "The crystal's structure or ground state is in some doubt; see the notes after the results.", "structure": {"cell": {"a": 3.343, "c": 57.826}, "sites": [["Zr", "3a", 0, 0, 0], ["Al", "6c", 0, 0, 0.1839], ["Al", "6c", 0, 0, 0.2544], ["Al", "6c", 0, 0, 0.3733], ["Al", "6c", 0, 0, 0.4438], ["C", "3b", 0, 0, 0.5], ["C", "6c", 0, 0, 0.217], ["C", "6c", 0, 0, 0.3095], ["C", "6c", 0, 0, 0.4066]], "relaxed_in": "r²SCAN", "starting_structure": "a calculated one from the Materials Cloud three-dimensional crystals database, as copied in the data set Massive Atomic Diversity"}, "values": {"mean_linear_expansion_at_300_K_1e-6_per_K": 5.9, "expansion_by_axis_at_300_K_1e-6_per_K": {"a": 4.9, "b": 4.9, "c": 7.9}, "thermal_pressure_by_axis_at_300_K_MPa_per_K": {"a": 2.8, "b": 2.8, "c": 3.6}, "compliances_at_0_K_per_TPa": {"S11 + S12": 2.22, "S13": -0.36, "S33": 2.74}, "mean_linear_expansion_by_temperature_1e-6_per_K": {"100 K": 1.8, "200 K": 4.2, "300 K": 5.9, "400 K": 6.9, "500 K": 7.4, "700 K": 8.0, "1000 K": 8.3, "1300 K": 8.4}, "mean_linear_expansion_from_300_to_1000_K_1e-6_per_K": 7.7, "fully_quasi_harmonic_expansion_at_300_K_1e-6_per_K": 6.0, "mean_gruneisen_parameter_at_300_K": 1.28, "mean_frequency_by_third_of_the_modes_cm-1": {"lowest": 212, "middle": 429, "highest": 705}, "gruneisen_parameter_by_third_of_the_modes": {"lowest": 1.3, "middle": 1.3, "highest": 1.3}, "part_of_mean_expansion_by_third_of_the_modes_1e-6_per_K": {"lowest": 2.6, "middle": 2.1, "highest": 1.2}, "thermal_pressure_at_300_K_MPa_per_K": 3.1, "zero_point_swelling_percent_of_volume": 0.85, "volume_at_300_K_Å3_per_atom": 11.79, "density_at_300_K_g_per_cm3": 3.44, "static_bulk_modulus_GPa": 179, "bulk_modulus_at_0_K_GPa": 174, "bulk_modulus_at_300_K_GPa": 173, "heat_capacity_at_constant_pressure_at_300_K_J_per_K_mol_atoms": 17.1, "specific_heat_at_300_K_J_per_g_K": 0.7, "calculated_wavevectors": [{"at": "q = (0, 0, 3/2)", "percent_of_zone": 25.0, "modes_as_cm-1_and_gruneisen_parameter": [[45, 0.5], [45, 0.5], [56, 0.6], [56, 0.6], [82, 1.5], [97, 1.3], [116, 1.3], [116, 1.3], [155, 0.2], [155, 0.2], [196, 1.73], [196, 1.73], [219, 0.91], [219, 0.91], [231, 1.02], [263, 1.31], [263, 1.31], [269, 1.55], [280, 0.71], [280, 0.71], [288, 0.94], [288, 0.94], [345, 1.75], [368, 1.19], [401, 0.87], [414, 2.88], [414, 2.88], [421, 0.86], [445, 2.39], [445, 2.39], [492, 0.81], [522, 1.75], [522, 1.75], [561, 1.21], [575, 1.0], [590, 1.0], [713, 1.4], [713, 1.4], [713, 1.4], [713, 1.4], [726, 1.34], [726, 1.34], [726, 1.34], [726, 1.34], [735, 1.24], [789, 1.17], [826, 1.16], [865, 1.19]]}, {"at": "q = (1/2, 0, 1/2)", "percent_of_zone": 25.0, "modes_as_cm-1_and_gruneisen_parameter": [[123, 3.2], [135, 3.6], [185, 0.94], [202, -0.07], [221, 1.29], [232, 1.49], [237, 0.78], [243, 1.26], [260, 1.06], [267, 1.59], [269, 1.2], [281, 0.8], [284, 1.58], [287, 1.08], [328, 1.37], [341, 1.46], [349, 1.2], [358, 0.9], [364, 0.48], [364, 0.46], [368, 1.39], [392, 1.06], [447, 2.38], [447, 0.9], [459, 1.27], [471, 1.23], [478, 1.99], [488, 1.11], [501, 0.92], [513, 1.82], [521, 0.9], [565, 0.98], [566, 0.96], [597, 1.43], [607, 1.59], [654, 1.27], [711, 1.35], [712, 1.34], [716, 1.45], [717, 1.44], [727, 1.31], [728, 1.5], [728, 1.5], [733, 1.28], [768, 1.22], [770, 1.21], [779, 1.27], [780, 1.27]]}, {"at": "q = (0, 1/2, 1)", "percent_of_zone": 50.0, "modes_as_cm-1_and_gruneisen_parameter": [[122, 3.3], [134, 3.6], [184, 0.91], [203, -0.1], [221, 1.33], [235, 0.89], [236, 1.68], [236, 0.97], [264, 1.65], [267, 1.02], [272, 1.14], [278, 0.87], [284, 1.6], [288, 1.02], [329, 1.37], [338, 1.33], [347, 1.16], [362, 1.14], [364, 0.48], [364, 0.46], [364, 1.32], [396, 1.04], [444, 0.91], [447, 2.38], [456, 1.28], [474, 1.19], [477, 1.98], [486, 1.13], [502, 0.92], [513, 1.82], [521, 0.88], [565, 0.98], [566, 0.96], [596, 1.47], [608, 1.54], [654, 1.28], [711, 1.35], [712, 1.35], [716, 1.45], [717, 1.45], [727, 1.31], [727, 1.5], [728, 1.5], [733, 1.28], [768, 1.22], [770, 1.21], [779, 1.27], [780, 1.27]]}]}, "ground_state": {"method": "r²SCAN", "program": "dft", "energy_above_hull_meV_per_atom": 11, "magnetic_order": "none"}, "notes_on_the_results": {"notes": ["As a check, a set that samples the zone more coarsely (one special wavevector, in a supercell of 32 atoms) gives a mean coefficient of 5.9 × 10⁻⁶/K and a mean Grüneisen parameter of 1.31, both at 300 K. Along an axis the two sets' coefficients differ by up to 0.7 × 10⁻⁶/K. Both sets were chosen by the learned potentials PET-OMAD and PET-MAD, which give 5.8 and 5.8 × 10⁻⁶/K for the mean coefficient at 300 K, on structures that the potentials relaxed and DFT didn't.", "In the coarser set of wavevectors, the Grüneisen parameters of the groups of modes differ by up to 0.15, and their mean frequencies by up to 14%.", "Modes with a negative Grüneisen parameter cancel under 1% of what the rest adds to the mean coefficient. In the coarser set that share is 0%.", "In DFT the crystal has no imaginary mode at the wavevectors that were calculated for these numbers, near the volume that zero-point motion gives it. The electrons are smeared by 0.25 eV, which can hide an instability that comes from states near the Fermi level. The crystal is stable throughout the zone in the learned potentials PET-OMAD, PET-MAD and PET-OMat, on structures that the potentials relaxed and DFT didn't.", "A separate calculation of its harmonic spectrum, by frozen waves, found no imaginary mode at its own wavevectors.", "The remaining notes are on the crystal's structure and ground state.", "The ground state's bands, in r²SCAN, touch or overlap only slightly, and that functional can close a real gap."]}, "run_times": {"this_property": ["The learned potential PET-OMAD, relaxation, and quasi-harmonic phonons in supercells (16-atom unit cell): 2.0 min on 4 vCPUs (Intel Xeon).", "The learned potential PET-MAD, relaxation, and quasi-harmonic phonons in supercells (16-atom unit cell): 2.8 min on 4 vCPUs (Intel Xeon).", "The learned potential PET-OMat, relaxation, and quasi-harmonic phonons in supercells (16-atom unit cell): 1.9 min on 4 vCPUs (Intel Xeon).", "r²SCAN single point, 24 runs (16 atoms, 256 k-points): 10 to 15 s each on 4 vCPUs (AMD EPYC), summing to 5.2 min.", "r²SCAN single point, 168 runs (32 atoms): from 8 s (80 k-points) to 23 s (100 k-points) on 16 vCPUs (AMD EPYC), summing to 43 min.", "Together these used 12 vCPU-hours."]}}